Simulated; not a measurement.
{"material": "amorphous Ga₀.₆Hf₀.₄O₁.₀₃N₀.₄₄ on SiGe₃", "family": "amorphous insulators on silicon, germanium and other cubic channels", "design": {"channel": "SiGe3", "host": "Ga", "guest": "Hf", "share": 0.4, "nitrogen": 0.3}, "what": "band alignment of amorphous Ga₀.₆Hf₀.₄O₁.₀₃N₀.₄₄ and SiGe₃(001), as the mean of 10 stacks", "method": "A stack is periodic, with two abrupt interfaces on SiGe₃(001), and has no native oxide, interlayer, hydrogen or fixed charge. The insulator has just enough extra anions to take the electrons of the faces' cut bonds. The channel is an unstrained, ordered cell of eight atoms, and not a random alloy. The insulator was melted and quenched between the faces by the learned potential PET-MAD, with every mass set to 25 u, under restraints that keep the channel whole, its back bonds free of anions, the anions apart and the film unpolarised. Then r²SCAN relaxed it for up to about eight steps at one k-point, with the channel's inner planes held, and lined up the two sides by the potentials at their atoms. The insulator's edges are medians over 6 cells of the glass alone, which PET-MAD quenched and r²SCAN relaxed. They are from PBE0 with 1/ε∞ of exact exchange, in one snapshot of PET-MAD's zero-point and 300 K vibrations. The channel's edges are HSE06's at r²SCAN's lattice, with the valence edge raised as spin–orbit coupling raises r²SCAN's. The code is our DFT code, but for the channel's lattice and spin–orbit shift and the glass's ε∞, which are VASP's. The optical permittivity is from r²SCAN in VASP.", "check_against_measurements": {"summary": "This method failed its check, against internal photoemission from one group on 12 channels and photoemission from seven groups on silicon. Between channels, a change in the insulator's conduction edge over the channel's valence edge was 0.68 eV off (root mean square), where 0.5 was allowed and predicting no change gives 0.70. A change of insulator was 0.69 eV off for electrons, against 0.64, and 0.87 for holes, against 0.92. Without silica, both were about twice as far off as predicting no change. Against internal photoemission, the conduction edges of insulators other than silica lay 0.5 eV too low on silicon, on average, and 0.5 eV too high on germanium. Barriers for holes were 0.7 eV too high on average, and Al₂O₃'s and HfO₂'s on silicon 0.9 to 2.3 eV too high. Nine of the alloy channels weren't compared, SiGe among them. The channel's gap, which the barrier for electrons subtracts, is unchecked, as are the density, the permittivity and the bonds.", "properties": {}}, "caveats": ["The potential feels no long-range field, and it sets where the ions near the interface end up, and so the interface's dipole. Melting eight pairs again in r²SCAN moved their mean barriers by up to 0.7 eV, and the standard errors leave that out.", "A stack has a gap if r²SCAN gives it over 0.3 eV at its one k-point. The others are averaged in, and the mean is unsound if they are the majority.", "By our own rule, a cell is partly crystallised if its cations' strongest Bragg peak is over half a perfect crystal's. Glassy ones have 0.15 to 0.4 of it, and some lie between.", "The hybrid's gaps of these glasses can miss those of real films by about 2 eV either way. Silica's is 9.9 eV against a measured 8.9 (Afanas'ev and Stesmans, 2000)."], "percent_of_stacks_with_a_gap": 70.0, "channel_gap_ev": 0.817, "values": {"electron_barrier_ev": 0.94, "hole_barrier_ev": 2.383, "insulator_gap_ev": 4.141, "density_g_cm3": 7.105, "optical_permittivity": 4.468}, "standard_errors_of_sampling": {"electron_barrier_ev": 0.079, "hole_barrier_ev": 0.078, "insulator_gap_ev": 0.093, "density_g_cm3": 0.102, "optical_permittivity": 0.07}, "standard_deviation_between_stacks_ev": 0.175, "with_the_glass_edges_from": {"r2scan": {"electron_barrier_ev": 0.487, "hole_barrier_ev": 1.546}, "hse06": {"electron_barrier_ev": 0.818, "hole_barrier_ev": 2.103}, "dielectric_dependent_pbe0_at_rest": {"electron_barrier_ev": 1.049, "hole_barrier_ev": 2.35}}, "partly_crystallised_but_counted_with_the_rest": {"stacks": "0 of 10", "cells_of_the_glass": "0 of 6"}, "definitions": "The barrier for holes is the channel's valence edge less the insulator's, and that for electrons is the insulator's conduction edge less the channel's. By our own rule, the glass's valence edge passes over one filled level for every 20 anions, which in oxides usually puts it 0.2 to 0.7 eV under the highest, and with nitrogen can put it further. Its conduction edge passes over up to as many empty levels that are spread over fewer than ten atoms.", "run_times": ["r²SCAN and HSE06 on the channel's crystal in our DFT code (8 atoms): 227 s on 16 vCPUs (AMD EPYC).", "melt, quench and vibrations of the glass with PET-MAD, 6 runs (119 atoms): 1,330 to 1,937 s each on 4 vCPUs (AMD EPYC, Intel Xeon).", "r²SCAN relaxation of the glass in our DFT code, 6 runs (119 atoms): 323 to 1,341 s each on 16 vCPUs (Intel Xeon).", "levels of the glass in our DFT code, once with HSE06 and twice with dielectric-dependent PBE0, 6 runs (119 atoms): 588 to 1,391 s each on 16 vCPUs (AMD EPYC, Intel Xeon).", "melt and quench of the insulator on the channel with PET-MAD, 10 runs (238 atoms): 553 to 1,222 s each on 16 vCPUs (AMD EPYC, Intel Xeon).", "r²SCAN relaxation of the stack in our DFT code, 10 runs (238 atoms): 267 to 1,088 s each on 16 vCPUs (AMD EPYC, Intel Xeon)."]}